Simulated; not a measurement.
{"formula": "Sr6BiAs2I3", "space_group": "C2/m", "property": "Bader charges", "method": {"name": "r²SCAN+rVV10, with Bader's analysis of the density", "program": "our DFT code", "known_error": "In our tests on over 100 crystals, our DFT code's and VASP's mean charges of an element differed by 0.01 e in the median, and by about 0.3 e at most, in perchlorates, where our DFT code's match a calculation with all the electrons."}, "notes": ["A Bader charge is not an oxidation state: in a salt it's usually smaller, and in an alloy it also counts how the atoms share the space.", "Our own script averages the atoms' charges, and gives any maximum of the density on a bond between two like atoms of a non-metal or metalloid to those atoms.", "The values leave out spin–orbit coupling.", "The remaining notes are on the crystal's structure and ground state.", "Without spin–orbit coupling, the gap in r²SCAN+rVV10 of a compound of Pb, Bi or Po can be far wider than the real one, as it is in PbTe and Bi₂Te₃.", "With spin–orbit coupling a gap in r²SCAN+rVV10 is usually too narrow, so it needn't be nearer the real one than the gap without."], "structure": {"cell": {"a": 8.118, "b": 14.057, "c": 8.25, "beta": 109.16}, "sites": [["Sr", "4i", 0.2811, 0, 0.7955], ["Sr", "8j", 0.2429, 0.1747, 0.2046], ["Bi", "2a", 0, 0, 0], ["As", "4g", 0, 0.3334, 0], ["I", "2d", 0, 0.5, 0.5], ["I", "4h", 0, 0.1651, 0.5]], "relaxed_in": "r²SCAN+rVV10", "starting_structure": "a calculated one from the Alexandria database"}, "values": {"mean_charges_e": {"Sr": 1.44, "Bi": -1.95, "As": -2.04, "I": -0.87}, "mean_basin_volumes_Å3": {"Sr": 21.5, "Bi": 57.8, "As": 47.5, "I": 54.3}}, "ground_state": {"method": "r²SCAN+rVV10", "program": "our DFT code", "energy_above_hull_meV_per_atom": 11, "magnetic_order": "none"}, "run_times": {"this_property": ["Our DFT code, r²SCAN+rVV10 single point with Bader charges (12 atoms, 100 k-points): 25 s on 16 vCPUs (Intel Xeon)."]}}